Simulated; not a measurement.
{"formula": "Sr2AgAu6Ge", "space_group": "C2/m", "property": "Mössbauer parameters", "of": {"nucleus": "197Au"}, "method": {"name": "r²SCAN", "program": "dft", "known_error": "Those of linear gold(I) were 11 to 38% too small, and those of square-planar gold(III) up to 1.9 mm/s off, most of all where the measured one is near zero."}, "notes": ["Spin–orbit coupling is left out, which can move the gradients at and beside Au. In our tests it moved some heavy elements' by next to nothing, and Bi's in Bi₂Se₃ by over half.", "The line was fitted to shifts from −1.47 to +2.45 mm/s, so one outside that range may be further off."], "structure": {"cell": {"a": 12.615, "b": 5.543, "c": 9.059, "beta": 131.66}, "sites": [["Sr", "4i", 0.2624, 0, 0.8029], ["Ag", "2a", 0, 0, 0], ["Au", "4i", 0.2481, 0, 0.3958], ["Au", "8j", 0.0023, 0.2487, 0.742], ["Ge", "2d", 0, 0.5, 0.5]], "relaxed_in": "r²SCAN", "starting_structure": "a calculated one from the Alexandria database"}, "values": {"sites": {"Au1": {"isomer_shift_mm_per_s": null, "quadrupole_splitting_mm_per_s": -2.3, "Vzz_1e21_V_per_m2": -21.7, "asymmetry": 0.07, "Vzz_axis": "at 26° to its shortest bond (to Ge)"}, "Au2": {"isomer_shift_mm_per_s": null, "quadrupole_splitting_mm_per_s": -2.39, "Vzz_1e21_V_per_m2": -22.5, "asymmetry": 0.1, "Vzz_axis": "at 33° to its shortest bond (to Ge)"}}}, "ground_state": {"method": "r²SCAN", "program": "dft", "energy_above_hull_meV_per_atom": 104, "magnetic_order": "none"}, "notes_on_the_results": {"notes": ["The parameters are for atoms at rest. Velocities are for the γ ray of 77.3 keV. The splitting has the sign of eQVzz, for the ground level's tabulated quadrupole moment Q of +547 mb (Stone, IAEA, INDC(NDS)-0833, 2021). A site's number counts its element's sites in the structure's order.", "At Au1 the isomer shift comes out as +3.61 mm/s.", "At Au2 the isomer shift comes out as +3.28 mm/s.", "By Löwdin's projections in the DFT code, Au1's d orbitals hold 9.74 electrons, and dxy + dx²−y² − (dxz + dyz)/2 − dz² is +0.05, with z along the axis of Vzz; Au2's d orbitals hold 9.70 electrons, and dxy + dx²−y² − (dxz + dyz)/2 − dz² is +0.06, with z along the axis of Vzz. These counts move charge from anions to cations, so they compare only between sites with like neighbours, and to about 0.03 electron. A positive imbalance makes Vzz more positive, but uneven p orbitals, which aren't counted, often outweigh it.", "The isomer shift is against a source in Pt, from the density at the nucleus by a straight line that is fitted to the measured shifts of 12 sites. It misses those by nearly a fifth of their range, so the shift isn't given as a value."]}, "run_times": {"this_property": ["r²SCAN single point with electric field gradients (10 atoms, 1,620 k-points): 70 s on 16 vCPUs (Intel Xeon).", "r²SCAN single point with electric field gradients on a coarser k-mesh as a check (10 atoms, 864 k-points): 64 s on 16 vCPUs (Intel Xeon).", "r²SCAN single point (10 atoms, 384 k-points): 20 s on 16 vCPUs (Intel Xeon).", "Together these used 41 vCPU-minutes."]}}